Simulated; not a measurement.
{"formula": "Pd2TiSn", "space_group": "Fm-3m", "property": "relaxed structure and ground state", "method": {"name": "optB86b-vdW", "program": "VASP 6.6.1", "in_general": "The crystal is relaxed with density functional theory in VASP, a plane-wave PAW code, using optB86b-vdW, a nonlocal van der Waals functional, with spin. DFT starts from a learned potential's guess (PET-MAD or PET-OMat) where that lies near the starting structure, and from the starting structure too where the guess goes far. A few collinear magnetic orders are tried wherever a moment survives, and the relaxation keeps the starting symmetry unless such an order lowers it. All this is at 0 K, for perfectly ordered crystals, without zero-point energy, spin–orbit coupling or a Hubbard U. VASP gives the energies, forces and stresses, and our own optimiser moves the atoms and the cell, with the stress corrected for the finite cutoff."}, "structure": {"cell": {"a": 6.418}, "sites": [["Pd", "8c", 0.25, 0.25, 0.25], ["Ti", "4a", 0, 0, 0], ["Sn", "4b", 0.5, 0.5, 0.5]], "relaxed_in": "optB86b-vdW", "starting_structure": "a calculated one from the Materials Cloud three-dimensional crystals database, as copied in the data set Massive Atomic Diversity", "before_relaxation": {"space_group": "Fm-3m", "cell": {"a": 6.374}, "sites": [["Pd", "8c", 0.25, 0.25, 0.25], ["Ti", "4a", 0, 0, 0], ["Sn", "4b", 0.5, 0.5, 0.5]]}}, "values": {"volume_Å3_per_atom": 16.52, "density_g_per_cm3": 9.53, "formation_energy_eV_per_atom": -0.611, "band_gap_eV": 0.0, "magnetic_order": "none"}, "notes_on_the_results": {"notes": ["Relaxed Pd₂TiSn: space group Fm-3m, 4 atoms in the primitive cell, 16.52 Å³ per atom, 9.53 g/cm³", "Neighbours: Pd has 4 Ti at 2.78 Å, 4 Sn at 2.78 Å and 6 Pd at 3.21 Å. Ti has 8 Pd at 2.78 Å and 6 Sn at 3.21 Å. Sn has 8 Pd at 2.78 Å and 6 Ti at 3.21 Å.", "Formation energy: −0.611 eV per atom, from fcc Pd (space group Fm-3m, ferromagnetic in optB86b-vdW, unlike the real metal), ω-Ti (space group P6/mmm; optB86b-vdW puts this form 11 meV per atom lower than hcp Ti) and white Sn (space group I4_1/amd; optB86b-vdW puts this form 23 meV per atom lower than grey Sn).", "Magnetism: no moments. No lower state came from starting with parallel spins.", "Band gap (optB86b-vdW): none, so it is a metal. The density of states at the Fermi level, averaged over about 0.1 eV, is 0.62 per eV per atom."]}, "run_times": {"this_calculation": ["VASP, optB86b-vdW single point, 3 runs (4 atoms, light settings): from 26 s (7×7×7 k-mesh) to 48 s (7×7×7 k-mesh, spin-polarised) on 16 vCPUs (Intel Xeon), summing to 1.9 min.", "The learned potential PET-OMat, finite-difference Hessian to precondition DFT's relaxation, 2 runs (4 atoms): 7 s each on 4 vCPUs (Intel Xeon).", "VASP, optB86b-vdW relaxation, 2 runs (4 atoms, 3 steps): 1.8 min (7×7×7 k-mesh) and 3.1 min (12×12×12 k-mesh) on 16 vCPUs.", "VASP, optB86b-vdW single point with band energies (4 atoms, 9×9×9 k-mesh, bands at 72 k-points): 58 s on 16 vCPUs (AMD EPYC).", "Together these used 2.1 vCPU-hours."]}}